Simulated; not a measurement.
{"formula": "HoPSe2S2", "space_group": "P-1", "property": "refractive index and optical absorption", "method": {"name": "r²SCAN+rVV10 by independent particles, moved to HSE06's gap, without excitons, local fields, phonons or spin–orbit coupling", "program": "our DFT code", "known_error": "We have no test with 4f electrons held in the core, and in our tests on 54 other crystals with direct gaps over 1.2 eV, it missed the refractive index measured below the gap by 3% on average."}, "notes": ["Local fields would lower the index and the absorption most for light polarised perpendicular to its layers. In our tests on four layered semiconductors, that index less the one within the layers was 0.2 to 0.6 too high, so a large birefringence may be half the real one, and a small one many times too small or of the wrong sign. The 4f electrons of Ho are held in the core, so every transition from or to them is missing, and the real crystal can absorb light below these onsets.", "The onsets share the error of HSE06's gap. In our tests on six semiconductors with 4f electrons in the core, HSE06's gap was narrower than the measured one, mostly an edge of absorption, by 0.35 eV on average and by up to 0.6.", "The remaining notes are on the crystal's structure and ground state.", "Ho is calculated as trivalent, with its 4f electrons held in the core, so their moment and levels are left out. Its PAW file is pslibrary's, regenerated with an added f projector that was set by agreement with VASP.", "The gap in r²SCAN+rVV10 is typically 20 to 30% too narrow, by our tests."], "structure": {"cell": {"a": 6.476, "b": 6.717, "c": 6.843, "alpha": 85.88, "beta": 87.26, "gamma": 84.72}, "sites": [["Ho", "2i", 0.2055, 0.2057, 0.0651], ["P", "2i", 0.3046, 0.763, 0.7964], ["Se", "2i", 0.1071, 0.5205, 0.7469], ["Se", "2i", 0.3794, 0.7656, 0.1107], ["S", "2i", 0.0998, 0.0132, 0.7421], ["S", "2i", 0.4364, 0.2472, 0.3761]], "relaxed_in": "r²SCAN+rVV10", "starting_structure": "a calculated one from the Open Quantum Materials Database"}, "values": {"refractive_index_at_long_wavelengths": 2.44, "electronic_permittivity": 5.97, "refractive_index_at_589_nm": 2.58, "refractive_index_at_589_nm_by_polarisation": {"at 29° from c": 2.47, "at 31° from b": 2.6, "at 12° from a": 2.68}, "birefringence_at_long_wavelengths": 0.173, "birefringence_at_589_nm": 0.214, "abbe_number": null, "onset_of_direct_absorption_at_1_per_μm_eV": 2.95, "onset_above_band_gap_eV": 0.36, "onset_of_direct_absorption_at_10_per_μm_eV": 3.66, "direct_absorption_at_589_nm_per_μm": 0, "efficiency_of_an_ideal_solar_cell_0.5_μm_thick_by_direct_absorption_percent": 5.2}, "ground_state": {"method": "r²SCAN+rVV10", "program": "our DFT code", "energy_above_hull_meV_per_atom": 0, "magnetic_order_without_4f_moments": "none"}, "notes_on_the_results": {"notes": ["Every transition is moved up by 0.58 eV, which makes the least direct gap 2.71 eV, as in HSE06. The band gap in HSE06 is 2.59 eV, and without phonons nothing is absorbed between the two.", "The transition across r²SCAN+rVV10's least direct gap, at Γ, is forbidden or nearly so: its Kane energy 2|p|²/m is under 0.01 eV. The first transition at that point whose mean Kane energy is 1 eV or more lies 1.29 eV higher.", "Some polarisation reaches 1 per μm at 2.78 eV, and at 3.16 eV all of them do, a spread of 0.38 eV. The first polarisation lies at 51° from b and the last at 45° from c, 76° apart.", "Up to 10 eV, the mean ε₂, smoothed by 0.1 eV, has a peak of 8.5 at 7.3 eV.", "The mean index rises by 0.1256 from 656 to 486 nm, for an Abbe number of 12.6, which doesn't count, since the crystal absorbs at or near those wavelengths.", "Sunlight (AM1.5G) offers 5.1 mA/cm² above the band gap of 2.59 eV, of which a film 500 nm thick on a mirror, with no reflection at its front, absorbs 2.5 by direct transitions. With only the radiative loss of a perfect absorber with that gap, a film's efficiency would be 5.2%."]}, "run_times": {"this_property": ["Our DFT code, HSE06 single point with band energies (12 atoms, 36 k-points, bands at 7 k-points): 3.4 min on 16 vCPUs (Intel Xeon).", "Our DFT code, r²SCAN+rVV10 single point with independent-particle optics (12 atoms, 60 k-points, 125 bands, k·p interpolation between the k-points): 32 s on 16 vCPUs (Intel Xeon).", "Our DFT code, r²SCAN+rVV10 single point with independent-particle optics (12 atoms, 60 k-points, 1 k-point for the optics, 32 empty bands): 34 s on 16 vCPUs (Intel Xeon).", "Together these used 71 vCPU-minutes."]}}